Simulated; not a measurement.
{"formula": "Ba6RhSb2", "space_group": "P-62m", "property": "magnetic ground state among collinear orders", "method": {"name": "r²SCAN+rVV10", "program": "dft", "known_error": "On metals with no moment on V to Ni or in an f shell in our tests, it told rightly whether a magnet has a net moment or is an antiferromagnet in 4 of 7, gave moments to 7 of 18 that have no magnetic order, and made weak magnets' moments several times too large. Its competing phases and elements may have used any of our builds. Put on one zero, their energies agreed within 0.13 meV per atom in nine of ten, but about one magnetic run in fifty ended in another state."}, "notes": ["The moments are spins alone, and a site's is that within a sphere whose radius is about 0.4 of its atom's shortest bond.", "A label such as Ba1 counts that element's sites, in the structure's order.", "The values with spin–orbit coupling rest on a further run, with no atom moved and the spins started along c. All the others leave it out."], "caution": "Some of these results are doubtful; see the notes after them.", "structure": {"cell": {"a": 9.025, "c": 4.896}, "sites": [["Ba", "3f", 0.4176, 0, 0], ["Ba", "3g", 0.7647, 0, 0.5], ["Rh", "1a", 0, 0, 0], ["Sb", "2d", "1/3", "2/3", 0.5]], "relaxed_in": "r²SCAN+rVV10", "starting_structure": "a calculated one from the Alexandria database"}, "values": {"magnetic_order": "antiferromagnetic", "kind_of_order_is_decided_in_this_method": true, "net_moment_μB_per_formula_unit": 0.0, "site_moments_μB": {"Ba1": [0.07, -0.07], "Rh": [0.16, -0.16]}, "with_spin_orbit": {"sizes_of_spin_moments_μB": {"Rh": 0.15}}, "without_it_on_the_same_k_points": {"sizes_of_spin_moments_μB": {"Rh": 0.15}}, "list_of_orders": [{"order": "the ground state's order (spins opposed in all of the Rh–Rh pairs at 4.90 Å)", "energy_meV_per_magnetic_atom": -27}, {"order": "no moments", "energy_meV_per_magnetic_atom": 0}]}, "ground_state": {"method": "r²SCAN+rVV10", "program": "dft", "energy_above_hull_meV_per_atom": 77}, "notes_on_the_results": {"notes": ["By their coarse meshes of k-points, the list's energies can be several meV off.", "Spins are opposed in all of the Rh–Rh pairs at 4.90 Å. The spins form alternating (001) layers, 4.9 Å apart. Only some starts reach its moments, and DFT often gives such a metal moments that the real one lacks, so this one's may not be real.", "This is the lowest state found from seven collinear starts. The list's distances and energies, per Rh, are from rougher runs with fewer k-points, on the structure relaxed from parallel spins. With the two compared states relaxed and with the full k-points, this state lies 26 meV per Rh below the state without moments."]}}